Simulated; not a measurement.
{"formula": "Pd3Te2Se2", "space_group": "C2/m", "property": "electric field gradients and quadrupole couplings", "method": {"name": "r²SCAN", "program": "dft", "known_error": "In our tests on 74 crystals, 83 quadrupole couplings of various elements lay typically 10% from the measured ones, and within 25% four times in five, though small ones can be far off."}, "notes": ["The gradients are for atoms at rest. Vzz is the tensor's principal value of largest size. A site's number counts its element's sites in the structure's order.", "Spin–orbit coupling is left out, which can move the gradients at and beside Te. In our tests it moved some heavy elements' by next to nothing, and Bi's in Bi₂Se₃ by over half."], "caution": "Some of these results are doubtful; see the notes after them.", "structure": {"cell": {"a": 12.997, "b": 3.9, "c": 6.743, "beta": 108.17}, "sites": [["Pd", "2a", 0, 0, 0], ["Pd", "4i", 0.2381, 0, 0.7427], ["Te", "4i", 0.3723, 0, 0.1331], ["Se", "4i", 0.1514, 0, 0.3361]], "relaxed_in": "r²SCAN", "starting_structure": "a calculated one from the Alexandria database"}, "values": {"sites": {"Pd1": {"Vzz_1e21_V_per_m2": null}, "Pd2": {"Vzz_1e21_V_per_m2": null}, "Te": {"Vzz_1e21_V_per_m2": 4.61, "asymmetry": 0.74}, "Se": {"Vzz_1e21_V_per_m2": 4.18, "asymmetry": 0.7, "Vzz_axis": "towards a neighbouring Pd"}}}, "ground_state": {"method": "r²SCAN", "program": "dft", "energy_above_hull_meV_per_atom": 84, "magnetic_order": "none"}, "notes_on_the_results": {"notes": ["In 10²¹ V/m², Vzz comes out as −4.45 (asymmetry 0.25) at Pd1 and +4.0 (asymmetry 0.70) at Pd2. That isn't given as a value, since it's what is left of large parts that cancel, on which our codes have disagreed.", "By Löwdin's projections, Se's p orbital along the axis of Vzz holds 1.46 electrons, and the two across it 1.50 each on average. These counts move charge from anions to cations, so they compare only between sites with like neighbours, and to about 0.03 electron. In our tests an imbalance of under 0.2 electron followed the gradient poorly.", "At Te, a coarser mesh of k-points may change the gradient by up to a quarter, or by 0.04 × 10²¹ V/m² where it is small."]}, "run_times": {"this_property": ["r²SCAN single point with electric field gradients, 2 runs (7 atoms): 17 s (1,250 k-points) and 43 s (2,646 k-points) on 16 vCPUs (Intel Xeon).", "r²SCAN single point (7 atoms, 600 k-points): 12 s on 16 vCPUs (AMD EPYC).", "Together these used 19 vCPU-minutes."]}}